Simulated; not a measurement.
{"formula": "Y3Pt2Ga9", "space_group": "Immm", "property": "vacancy", "of": {"defect": "Y vacancy", "site": ["Y", "4i", 0, 0, 0.3233], "charge": 0}, "method": {"name": "r²SCAN supercell, relaxed in a fixed cell", "program": "dft", "known_error": "In 25 pure metals the vacancy's energy was 0.3 eV from the measured one on average and up to 1.1 eV off; no alloy or metallic compound was checked, and of magnetic compounds only two oxides, whose O vacancies were 0.3 and 0.9 eV too high."}, "notes": ["It is in a supercell of 56 atoms that repeats every 10.1 Å.", "In the compound the chemical potential of Y is at most its element's, and wherever it is lower, the vacancy costs less by as much.", "An element's sites are numbered in the order in which the structure lists them.", "The values leave out spin–orbit coupling."], "values": {"formation_energy_with_its_atom_put_in_its_element_eV": 3.21, "the_same_with_no_atom_moved_eV": 3.52, "element_as": "hcp Y (space group P6_3/mmc, ferromagnetic in r²SCAN, unlike the real metal; the moments lower that metal by about 40 meV per Y atom)", "change_of_net_moment_muB": 0.0}, "structure": {"cell": {"a": 4.184, "b": 9.99, "c": 12.248}, "sites": [["Y", "2a", 0, 0, 0], ["Y", "4i", 0, 0, 0.3233], ["Pt", "4h", 0, 0.2287, 0.5], ["Ga", "2d", 0.5, 0, 0.5], ["Ga", "8l", 0, 0.2794, 0.1292], ["Ga", "8l", 0, 0.3748, 0.3312]], "relaxed_in": "r²SCAN", "starting_structure": "a calculated one from the Materials Project"}, "ground_state": {"method": "r²SCAN", "program": "dft", "energy_above_hull_meV_per_atom": 11, "magnetic_order": "none"}, "notes_on_the_results": {"notes": ["Of the sites that DFT relaxed, the cheapest is Y2. The energy with no atom moved is rough, since it adds the gain by relaxing as found on the relaxation's coarser k-points.", "Relaxing moves the nearest atoms: 10 Ga by 0.03 to 0.52 Å inwards; 2 Pt by 0.01 Å outwards. The only distance that shortens by 0.4 Å or more, to under 3.6 Å, is Ga–Ga, from 4.18 to 3.13 Å.", "The final run's finer k-points raised the vacancy's energy by 0.10 eV, which is included. The vacancy is set against the supercell relaxed without it, which lies 0.15 eV under the undistorted crystal. A learned potential (PET-OMat) gave DFT its first guesses, and found no other low minimum by pushing the atoms around this vacancy. From the undistorted crystal, DFT reached the same energy. Also relaxed: Y1, 0.38 eV higher (its largest move is Ga's 0.38 Å). That comparison is only on the relaxation's coarser k-points."]}, "run_times": {"this_property": ["The learned potential PET-OMat, relaxations of a supercell with a vacancy (55 atoms, 2 defect positions): 50 s on 16 vCPUs (AMD EPYC).", "r²SCAN relaxation in a fixed cell, 5 runs (18 k-points): from 25 s (55 atoms, 6 steps) to 2.0 min (55 atoms, 7 steps) on 16 vCPUs, summing to 4.5 min.", "r²SCAN single point, 13 runs: from 19 s (55 atoms, 18 k-points) to 2.3 min (56 atoms, 144 k-points) on 16 vCPUs, summing to 12 min.", "r²SCAN single point (14 atoms, 72 k-points): 10 s on 4 vCPUs (AMD EPYC).", "Together these used 4.6 vCPU-hours.", "Its runs, timed or not, include those on the perfect crystal, but not any shared ones behind its element's energy."]}}